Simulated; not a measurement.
{"step": "SiHF* → SiF* + H*", "face": "ZrSi₂(021)", "about": "Part of a network of reactions for the thermal atomic layer deposition of ZrSi2 on itself. The slab was cut from the crystal at rev-vdW-DF2's lattice (a = 3.698, b = 14.789, c = 3.674 Å), and is 8.9 Å thick, with its lowest 56% of atoms held and Si outermost. In rev-vdW-DF2 it had the lowest surface energy, by only 2.8%, of 36 endings of 9 low-index faces that aren't polar, each in its smallest cell, at chemical potentials midway between those of the film's equilibria with its two neighbouring solids. In rev-vdW-DF2's tests of this slab with Cl, CO and an adatom, a finer k-mesh than the energies' moved an energy of adsorption by up to 0.02 eV (1.3%), a wider cell (where the site was the same) by 0.03 eV (2.3%), and more held layers by 0.10 eV (7.1%), where the percentages are of those energies' mean size. By rev-vdW-DF2's static energies this ending would take up more Si even at the film's Si-poor limit, so a lone fragment here binds to a face that would probably be partly covered.", "method": "Plane-wave PAW DFT in our DFT code. rev-vdW-DF2 made the structures and vibrations, from starts that learned potentials proposed, and r²SCAN+rVV10, optB88-vdW and RPBE are single points on those structures. optB88-vdW is close kin to rev-vdW-DF2, so their agreement shows little, and RPBE has no dispersion, so it binds large fragments too weakly. A star marks what is adsorbed. Each fragment is alone in its cell on a clean face, where a film that grows is crowded and rough. Energies are electronic, with no zero-point energy unless they say so. The slab is Zr18Si36, with its lowest 30 atoms held, in a cell of 0.92 nm² by 25 Å, with a dipole correction. Its k-mesh is 2×2 shifted for structures and 3×3 for energies, which are extrapolated from a Gaussian smearing of 0.2 eV. Each energy had a search for lower electronic states. rev-vdW-DF2's also tested for a magnet, and the other methods have spin only where it found one. Wavenumbers are with the slab held still, so by the reduced mass the stretch of a bond to one of its atoms is too low, by up to about half where that atom is much the lighter. Reactants and products are each at their lowest found, and apart, from runs that aren't among those timed here. Atoms count as bonded within 1.22 times the sum of their covalent radii plus 0.1 Å, and hollows of different stacking aren't told apart.", "search": "The learned potential PET-MAD began 18 scans and 40 guesses with the bonds half made, and refined the lowest, which it also tried at 24 other places. Another learned potential climbed from 32 copies of the lowest tops. DFT tried 3 of the lowest paths, and a lower one may exist. Moves between sites and conformers are taken to be faster than the step. One calculator jumped between all these structures, which is the likely cause of any warning on its trajectory's energy.", "known_errors": ["Against 15 barriers of small molecules on Ru, Rh, Ir and NiAl, derived from measurements (three are those of functionals that match molecular beams, one of them RPBE), the mean absolute error was 0.41 eV (46% of the mean size) in rev-vdW-DF2, 0.50 (55%) in r²SCAN+rVV10, 0.35 (39%) in optB88-vdW and 0.16 (18%) in RPBE. On average rev-vdW-DF2 put the 7 from the gas 0.56 eV (77%) too low, the 5 splittings on the surface 0.29 eV (31%) too low and the 3 recombinations 0.28 eV (22%) too high. In rev-vdW-DF2, 29 differences between them of over 0.2 eV (0.87 on average) were 58% off, and 86% had the right sign. So rev-vdW-DF2 missed our pass mark (0.2 eV and 25%, with differences under 50% off and 85% right in sign). RPBE met it. Trends between faces are barely tested. No measured case had a halogen, a precursor or a large ligand, or was on Mo or a silicide.", "A random 162 steps were searched again on PET-MAD alone, about three times as hard and from another seed. In rev-vdW-DF2 its top was over 0.1 eV lower (about 14% of a typical barrier) in 24, and that much higher in 11. Only 10 of the lower ones were converged saddles that lead to the products, and those were at most 0.5 eV lower.", "As a test of the program alone, VASP made r²SCAN+rVV10 single points on the same structures for 1099 steps of smaller fragments without spin. Its barriers differed from our DFT code's by a mean 0.004 eV (0.6% of their mean size), and by at most 0.03."], "outcome": "The top is a saddle that was converged on DFT's forces, with a negative curvature along its mode. DFT relaxations from its two sides gave the structures before and after it. Those could stop at 0.05 eV/Å, so either may be a shelf and no true minimum.", "top_above_the_reactants_eV": {"rev-vdW-DF2": 0.14, "r²SCAN+rVV10": 0.17, "optB88-vdW": 0.25, "RPBE": 0.21, "range": "0.11 eV, 57% of their mean size (0.11 eV without RPBE)"}, "reaction_energy_eV": {"rev-vdW-DF2": -0.63, "r²SCAN+rVV10": -0.66, "optB88-vdW": -0.52, "RPBE": -0.57, "range": "0.14 eV, 24% of their mean size (0.14 eV without RPBE)", "signs": "agree"}, "rates": {"about": "By transition-state theory, at kT/h over the highest in free energy of the top and the two sides, with no tunnelling, diffusion or count of equivalent paths. Where two fragments meet, a constant is per site, and is to be multiplied by both coverages. The adsorbate's atoms vibrate harmonically on a rigid slab, with imaginary modes and those under 50 cm⁻¹ raised to that, which understates the entropy of what is loosely bound.", "°C": [200, 300, 400], "forward": {"rev-vdW-DF2_zero_point_change_to_the_top_eV": -0.09, "rev-vdW-DF2_prefactor_over_the_top_at_300_°C_per_s": "2.9e+12", "log10_rate_constant_per_s": {"rev-vdW-DF2": [11.9, 12.1, 12.2], "r²SCAN+rVV10": [11.5, 11.7, 11.9], "optB88-vdW": [10.7, 11.0, 11.3], "RPBE": [11.2, 11.4, 11.6], "range": [1.2, 1.1, 0.9], "range_without_RPBE": [1.2, 1.1, 0.9]}}, "backward": {"rev-vdW-DF2_zero_point_change_to_the_top_eV": -0.06, "rev-vdW-DF2_prefactor_over_the_top_at_300_°C_per_s": "5.1e+12", "log10_rate_constant_per_s": {"rev-vdW-DF2": [5.2, 6.5, 7.5], "r²SCAN+rVV10": [4.5, 6.0, 7.0], "optB88-vdW": [5.1, 6.5, 7.4], "RPBE": [5.0, 6.4, 7.4], "range": [0.7, 0.5, 0.5], "range_without_RPBE": [0.7, 0.5, 0.5]}}}, "in_rev-vdW-DF2": {"apart": {"SiHF*": "Si to 2 Si and 1 Zr", "SiF*": "Si to 3 Si and 2 Zr", "H*": "H to 1 Si and 1 Zr"}, "along_the_path": {"before": {"eV_against_the_top_on_the_structures_mesh": 0.0, "parting_Si2–H3_Å": 1.71, "bonded": "Si to 3 Si and 2 Zr; H to 2 Zr"}, "top": {"eV_against_the_top_on_the_structures_mesh": 0.0, "parting_Si2–H3_Å": 1.84, "bonded": "Si to 3 Si and 2 Zr; H to 2 Zr"}, "after": {"eV_against_the_top_on_the_structures_mesh": -0.04, "parting_Si2–H3_Å": 2.29, "bonded": "Si to 3 Si and 2 Zr; H to 1 Si and 2 Zr"}}, "at_the_top": {"bonds_to_the_slab_Å": {"Si2–Si(s)": [2.37, 2.37, 2.75], "Si2–Zr(s)": [3.07, 3.07], "H3–Zr(s)": [2.22, 2.23]}, "own_bonds_Å": {"F1–Si2": 1.62, "Si2–H3": 1.84}, "bader_charge_e": -0.53, "bader_charges_e": {"F1": -0.86, "Si2": 0.84, "H3": -0.5}, "work_function_eV": {"clean": 4.95, "with_it": 5.04}, "d_band_centre_of_the_bonded_atoms_when_clean_eV": 1.3, "largest_move_of_a_slab_atom_Å": 0.21, "wavenumbers_cm-1": "229i 119 123 210 250 302 815 839 909", "structure_Å": "F1 0.00 0.00 2.25; Si2 0.17 -0.11 0.65; H3 -1.32 0.89 0.25; Si(s) 0.28 -0.19 -2.10; Zr(s) -2.32 -0.59 -1.08; Zr(s) -0.33 2.37 -1.08; Si(s) -0.08 -2.16 -0.50; Si(s) 1.97 0.89 -0.50"}}, "run_times": ["a search for a fragment's poses with the learned potential PET-MAD (57 atoms): 83 s on 16 vCPUs (AMD EPYC).", "a search for a step's saddles with the learned potential PET-MAD (57 atoms): 313 s on 16 vCPUs (AMD EPYC).", "rev-vdW-DF2 search for a saddle and its ends in our DFT code, with the learned potential PET-MAD choosing the steps (57 atoms): 524 s on 16 vCPUs (AMD EPYC).", "rev-vdW-DF2 relaxation of a slab in our DFT code (54 atoms): 18 s on 16 vCPUs (AMD EPYC).", "rev-vdW-DF2 single point on a slab in our DFT code, with a search for lower electronic states, 3 runs (54 to 57 atoms): 11 to 364 s each on 16 vCPUs (AMD EPYC, Intel Xeon).", "r²SCAN+rVV10 single point on a slab in our DFT code, with a search for lower electronic states, 2 runs (54 to 57 atoms): 61 to 105 s each on 16 vCPUs (AMD EPYC, Intel Xeon).", "optB88-vdW single point on a slab in our DFT code, with a search for lower electronic states, 2 runs (54 to 57 atoms): 40 to 50 s each on 16 vCPUs (Intel Xeon).", "RPBE single point on a slab in our DFT code, with a search for lower electronic states, 2 runs (54 to 57 atoms): 16 to 34 s each on 16 vCPUs (AMD EPYC, Intel Xeon).", "searches for saddles and their ends with a learned potential, and not DFT (57 atoms): 22 s on one shared H100.", "rev-vdW-DF2 force constants of an adsorbate by finite differences in our DFT code (57 atoms): 110 s on 16 vCPUs (AMD EPYC)."]}